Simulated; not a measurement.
{"formula": "MgCoTeO6", "space_group": "P-31c", "property": "magnetic ground state among collinear orders", "method": {"name": "r²SCAN+U (U = 2.3 eV on Co)", "program": "dft", "known_error": "On oxides and halides with a U in our tests, it told rightly whether a magnet has a net moment or is an antiferromagnet in 158 of 184, missed measured ordered moments by 0.3 μB on average, and gave an order to 10 of 11 that really have none. Its competing phases and elements may have used one too. Put on one zero, their energies agreed within 0.13 meV per atom in nine of ten, but about one magnetic run in fifty ended in another state."}, "notes": ["The moments are spins alone, and a site's is that within a sphere whose radius is about 0.4 of its atom's shortest bond.", "The values with spin–orbit coupling rest on a further run, with no atom moved and the spins started along c. All the others leave it out.", "In our tests on oxides, the gap in r²SCAN with a U missed measured ones by 0.5 eV on average, and was about as often too wide as too narrow."], "caution": "Some of these results are doubtful; see the notes after them.", "structure": {"cell": {"a": 4.929, "c": 9.02}, "sites": [["Mg", "2b", 0, 0, 0], ["Co", "2c", "1/3", "2/3", 0.25], ["Te", "2d", "2/3", "1/3", 0.25], ["O", "12i", 0.0084, 0.3584, 0.1358]], "relaxed_in": "r²SCAN+U (U = 2.3 eV on Co)", "starting_structure": "a calculated one from the Alexandria database"}, "values": {"magnetic_order": "antiferromagnetic", "kind_of_order_is_decided_in_this_method": true, "net_moment_μB_per_formula_unit": 0.0, "site_moments_μB": {"Co": [0.93, -0.93]}, "with_spin_orbit": {"sizes_of_spin_moments_μB": {"Co": 0.93}}, "without_it_on_the_same_k_points": {"sizes_of_spin_moments_μB": {"Co": 0.93}}, "list_of_orders": [{"order": "the ground state's order (spins opposed in 2/3 of the Co–Co pairs at 4.93 Å and 1/3 at 5.33 Å)", "energy_meV_per_magnetic_atom": -4.1}, {"order": "spins opposed in 2/3 of the Co–Co pairs at 4.93 Å and half at 5.33 Å", "energy_meV_per_magnetic_atom": -4.0}, {"order": "spins opposed in 2/3 of the Co–Co pairs at 4.93 Å and 2/3 at 5.33 Å", "energy_meV_per_magnetic_atom": -3.9}, {"order": "parallel spins", "energy_meV_per_magnetic_atom": 0}]}, "ground_state": {"method": "r²SCAN+U", "program": "dft", "energy_above_hull_meV_per_atom": 46}, "notes_on_the_results": {"notes": ["By their coarse meshes of k-points, the list's energies can be several meV off.", "Spins are opposed in 2/3 of the Co–Co pairs at 4.93 Å and in 1/3 at 5.33 Å. The spins form (100) layers 1.4 to 2.8 Å apart, two up and two down.", "This is the lowest state found from 12 collinear starts. The list's distances and energies, per Co, are from rougher runs with fewer k-points, on the structure relaxed from parallel spins. With the full k-points, and relaxed only where that promised a gain, this state lies 3.9 meV per Co below parallel spins. Relaxing this order promised next to no gain, so its structure is the one to which the parallel start relaxed. The list leaves out further states, from +0.2 up.", "The electrons with a U may settle in several states, and this is the lowest that a search found in this cell. A run that starts from free atoms' orbitals, with high parallel spins, ends instead in another insulating state with moments of 3.2 μB. That lies 174 meV per atom above the lowest state that a search of the orbitals finds, with both on a starting guess that a learned potential had relaxed and DFT hadn't."]}}